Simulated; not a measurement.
{"formula": "SrAu2P4", "space_group": "Fddd", "property": "lattice thermal conductivity", "of": {"temperature_K": 300}, "method": {"name": "the phonons' Boltzmann equation with three-phonon, four-phonon and isotope scattering, and wave-like tunnelling between branches, on forces from r²SCAN", "program": "The DFT code, phono3py 4.13 and FourPhonon 1.3, with our own scripts for the force constants", "known_error": "In our test of r²SCAN near 300 K on 44 crystals that are bonded in three dimensions, it lay typically 13% above single crystals' measured values and 50% above polycrystals', and one in ten was off by a factor of 2."}, "notes": ["The crystal is taken as perfectly ordered, and any mixing of its elements on one kind of site, as in a solid solution, would usually lower the conductivity, and greatly if their masses differ widely.", "The conductivity is a mean over directions, for the perfect lattice as it is at 0 K, whether or not that survives to this temperature.", "The force constants were fitted to the forces in 100 randomly displaced supercells, with Born charges found by perturbation theory with r²SCAN.", "The strongest bonds set the cubic forces' share, which says little of a loosely held atom.", "The carriers' medians are weighted by the heat that each mode carries, and that of the free path needn't be the product of the other two. These medians follow whichever modes still carry the heat, so more scattering can raise them.", "The carriers' speed along a direction is only its part that way, and the figures that name no direction are of the mean.", "Branches are counted from the lowest at each wavevector.", "The phonons' mesh has 540 wavevectors, and a listed mode's share of the heat is that of all its equivalent wavevectors together. The modes nearest Γ also stand for the longer waves that the mesh misses, so their shares, and those of the lowest frequencies, depend on the mesh.", "Tunnelling between branches is in the conductivity, and is left out of the shares of the heat and of the medians.", "Wavevectors q are in the reciprocal axes of the conventional cell.", "The values leave out spin–orbit coupling."], "caution": "The crystal's structure or ground state is in some doubt; see the notes after the results.", "structure": {"origin_choice": 2, "cell": {"a": 6.182, "b": 9.184, "c": 21.999}, "sites": [["Sr", "8a", 0.125, 0.125, 0.125], ["Au", "16g", 0.125, 0.125, 0.2949], ["P", "32h", 0.0551, 0.014, 0.5476]], "relaxed_in": "r²SCAN", "starting_structure": "a calculated one, made by putting other elements into a structure from the Materials Project or the Crystallography Open Database and relaxing it with the learned potential PET-OMat"}, "values": {"conductivity_W_per_m_K": 2.5, "conductivity_by_axis_W_per_m_K": {"a": 3.1, "b": 3.5, "c": 0.75}, "isotopically_pure_conductivity_W_per_m_K": 2.5, "conductivity_in_100_nm_grains_W_per_m_K": 2.2, "conductivity_by_axis_within_one_100_nm_grain_W_per_m_K": {"a": 2.9, "b": 3.1, "c": 0.5}, "frequency_below_which_heat_is_carried_in_100_nm_grains_cm-1": {"50%": 93, "90%": 228}, "percent_of_heat_by_the_lowest_three_branches_in_100_nm_grains": 24, "lattice_thermal_diffusivity_mm2_per_s": 1.5, "isochoric_heat_capacity_MJ_per_m3_K": 1.66, "heat_carriers": {"median_free_path_nm": 7.5, "median_speed_km_per_s": 1.7, "median_lifetime_ps": 4.5, "percent_of_heat_capacity_that_carries_half_the_heat": 7.2}, "heat_carriers_along_the_best_direction": {"median_speed_km_per_s": 1.5, "median_lifetime_ps": 4.1, "percent_of_heat_capacity_that_carries_half_the_heat": 3.8}, "heat_carriers_along_the_worst_direction": {"median_speed_km_per_s": 1.3, "median_lifetime_ps": 22, "percent_of_heat_capacity_that_carries_half_the_heat": 0.12}, "frequency_below_which_heat_is_carried_cm-1": {"50%": 76, "90%": 227}, "percent_of_heat_by_frequency_cm-1": {"0 to 25": 18, "25 to 50": 18, "50 to 75": 13, "75 to 100": 6, "100 to 125": 8, "125 to 150": 5, "150 to 175": 5, "175 to 200": 5, "200 to 225": 9, "225 to 250": 7, "over 250": 5}, "percent_of_heat_by_branch": {"1": 11, "2": 11, "3": 8, "4": 4, "5": 3, "6": 2, "7 to 42": 61}, "modes_that_carry_the_most_heat": [{"branch": 3, "at": "q = (0, 0, 1/3)", "equivalent_wavevectors": 2, "frequency_cm-1": 15, "speed_km_per_s": 2.8, "lifetime_ps": 100, "percent_of_heat": 2.5}, {"branch": 1, "at": "q = (0, 1/5, 1/3)", "equivalent_wavevectors": 4, "frequency_cm-1": 14, "speed_km_per_s": 1.9, "lifetime_ps": 42, "percent_of_heat": 1.2}, {"branch": 1, "at": "q = (1/9, 0, 1/3)", "equivalent_wavevectors": 4, "frequency_cm-1": 13, "speed_km_per_s": 1.6, "lifetime_ps": 60, "percent_of_heat": 1.1}, {"branch": 2, "at": "q = (1/9, 1/5, 1/3)", "equivalent_wavevectors": 8, "frequency_cm-1": 17, "speed_km_per_s": 1.9, "lifetime_ps": 22, "percent_of_heat": 1.0}, {"branch": 2, "at": "q = (0, 1/5, 0)", "equivalent_wavevectors": 2, "frequency_cm-1": 19, "speed_km_per_s": 2.3, "lifetime_ps": 33, "percent_of_heat": 0.9}, {"branch": 1, "at": "q = (1/9, 1/5, 1/3)", "equivalent_wavevectors": 8, "frequency_cm-1": 12, "speed_km_per_s": 1.6, "lifetime_ps": 25, "percent_of_heat": 0.9}, {"branch": 3, "at": "q = (0, 1/5, 0)", "equivalent_wavevectors": 2, "frequency_cm-1": 24, "speed_km_per_s": 2.9, "lifetime_ps": 20, "percent_of_heat": 0.8}, {"branch": 2, "at": "q = (0, 1/5, 1/3)", "equivalent_wavevectors": 4, "frequency_cm-1": 20, "speed_km_per_s": 2.2, "lifetime_ps": 22, "percent_of_heat": 0.8}], "heat_capacity_weighted_anharmonic_linewidth_percent_of_frequency": 1.6, "cubic_forces_at_classical_thermal_displacements_percent_of_harmonic": 18, "four_phonon_percent_of_heat_carrying_phonons_scattering": 11, "tunnelling_percent_of_conductivity": 9}, "ground_state": {"method": "r²SCAN", "program": "dft", "energy_above_hull_meV_per_atom": 22, "magnetic_order": "none"}, "notes_on_the_results": {"notes": ["The conductivity would be 13% higher without four-phonon scattering, and 1% lower in the relaxation-time approximation.", "Our own correction for the longest sound waves, which phono3py's mesh samples poorly, gives 5% of the conductivity.", "The grains' walls are taken to scatter every phonon. The conductivity in grains includes 0.21 W/(m K) of tunnelling, which was calculated again with the walls' scattering added to the modes' widths. The values by axis within one grain include tunnelling.", "Tunnelling isn't calculated again for the mean values without four-phonon scattering and with one isotope of each element, but is held at 0.21 W/(m K).", "By the fitted force constants, the lowest optical mode at Γ is 22 cm⁻¹, moving the atoms mostly along b, with 70% of its kinetic energy on Au and 27% on P; and the lowest mode of the waves that double the cell, at the zone-boundary point q = (0, 0, 1), is 13 cm⁻¹, moving the atoms mostly along b, with 64% of its kinetic energy on Au, 21% on P and 15% on Sr. Under 40 cm⁻¹ the fit can be off by tens of cm⁻¹, and can hide a weak instability. A mode can be low because its atoms are heavy, so these shares needn't show which atom is held most loosely.", "A separate calculation of its harmonic spectrum, by frozen waves, found no imaginary mode at its own wavevectors.", "The remaining notes are on the crystal's structure and ground state.", "In r²SCAN, a gap as narrow as this crystal's is often half the real one, or less."]}, "run_times": {"this_property": ["Drawing of randomly displaced supercells: 1 s on 4 vCPUs (AMD EPYC).", "r²SCAN single point, 104 runs: from 10 s (42 atoms, 16 k-points) to 80 s (70 atoms, 36 k-points) on 16 vCPUs, summing to 57 min.", "r²SCAN DFPT permittivity and Born charges with their ground state (14 atoms, 135 k-points, further k-points of its own for the field's response): 78 s on 16 vCPUs (AMD EPYC).", "phono3py and FourPhonon, phonon Boltzmann transport with three-phonon scattering and randomly sampled four-phonon processes, after a fit of force constants to given forces (14 atoms, 540 three-phonon q-points): 4.9 min on 16 vCPUs (AMD EPYC).", "Together these used 17 vCPU-hours."]}}